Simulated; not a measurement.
{"formula": "SrSO4", "space_group": "Pnma", "property": "effective masses", "method": {"name": "r²SCAN without spin–orbit coupling or phonons, as the bare bands' conductivity masses, averaged over each edge's carriers at 300 K", "program": "The DFT code and BoltzTraP2 26.3.1"}, "notes": ["A carrier's mass is the harmonic mean over directions.", "The distance to the next band is the least at one k-point, among the states within 0.1 eV of the edge.", "Coordinates of k are in the reciprocal axes of the conventional cell.", "The remaining notes are on the crystal's structure and ground state.", "The gap in r²SCAN is typically 20 to 30% too narrow, by our tests."], "caution": "Some of these results are doubtful; see the notes after them.", "structure": {"cell": {"a": 8.361, "b": 5.353, "c": 6.884}, "sites": [["Sr", "4c", 0.1838, 0.25, 0.1572], ["S", "4c", 0.0629, 0.25, 0.6842], ["O", "4c", 0.1952, 0.25, 0.5421], ["O", "4c", 0.4057, 0.25, 0.9095], ["O", "8d", 0.0781, 0.0249, 0.8104]], "relaxed_in": "r²SCAN", "starting_structure": "a measured one from the Crystallography Open Database"}, "values": {"electron_mass_mₑ": 0.5, "electron_masses_by_direction_mₑ": {"along b": 0.48, "along a": 0.5, "along c": 0.51}, "electron_density_of_states_mass_mₑ": 0.49, "effective_density_of_conduction_states_at_300_K_per_cm3": 8.6e+18, "conduction_bottom_at": "Γ", "distance_to_the_next_conduction_band_eV": 0.88, "hole_mass_mₑ": 4.1, "hole_masses_by_direction_mₑ": {"along b": 2.2, "along c": 4.7, "along a": 17}, "hole_density_of_states_mass_mₑ": 7.5, "effective_density_of_valence_states_at_300_K_per_cm3": 5.2e+20, "valence_top_at": "near k = (0, 0, 0.3)", "distance_to_the_next_valence_band_eV": 0.0}, "ground_state": {"method": "r²SCAN", "program": "dft", "energy_above_hull_meV_per_atom": 0, "magnetic_order": "none"}, "notes_on_the_results": {"on_the_method": {"known_error": "We have no test on bands as narrow as its holes', whose masses depend strongly on the functional, and whose real carriers often hop as small polarons, while in our tests the electrons' masses of 12 semiconductors were 8% off HSE06's."}}, "run_times": {"this_property": ["r²SCAN single point with band energies, 5 runs (24 atoms, 36 k-points): from 8 s (bands at 42 k-points) to 53 s (bands at 320 k-points) on 16 vCPUs, summing to 2.5 min.", "r²SCAN single point with band energies, 2 runs (24 atoms, 36 k-points): 7 s (bands at 1 k-point) and 10 s (bands at 16 k-points) on 4 vCPUs (AMD EPYC).", "BoltzTraP2, band interpolation and Boltzmann transport (24 atoms, 11 bands, 467 irreducible k-points): 13 s on 4 vCPUs (AMD EPYC).", "Together these used 41 vCPU-minutes."]}}